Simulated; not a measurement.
{"formula": "MnCuZn2", "space_group": "Fm-3m", "property": "optical response and colour of a metal", "method": {"name": "r²SCAN", "program": "dft", "known_error": "In our tests on 21 metals, its reflectance near 633 nm missed the measured one by 4 percentage points in the median, but by 19 to 28 in copper, TiN and AuAl₂, and in an earlier test by 38 in VN."}, "notes": ["The spectrum is that of independent particles, without local fields or spin–orbit coupling. The free electrons' damping isn't calculated, but taken as 0.1 eV. The transitions between bands are smeared by 0.1 eV, and their lifetimes, which would smooth peaks and dips, are left out.", "A reflectance is a flat surface's at normal incidence, and the colour is that of its mirror reflection in daylight. They and ε are means over polarisations. The film is free-standing and has that mean ε, and the sunlight is AM1.5G. The sphere is far smaller than the wavelength, and a value for a range is a mean over photon energy. The dip is the lowest clear local minimum from 390 to 750 nm, and its place is only rough.", "r²SCAN puts the filled d bands of Cu too high, so any transitions from them begin too low, in a true metal by some tenths of an eV. These are the figures of the magnetic order that is given, and can change much with that order. The plasma energy and colour can be far off if the moments are false.", "The lowest plasmon is taken as the first energy at which ε₁ rises through zero with an ε₂ under 2, or under 5 if that zero is sharp. The strongest peak of energy loss can lie far higher. Over 8 eV ε₁ often grazes zero, so the plasmon can be many eV wide, and another zero could have counted. Its energy hasn't been tested against measurement.", "The remaining notes are on the crystal's structure and ground state.", "r²SCAN can give a metal moments that are too large, or that the real one lacks, and can choose the wrong order."], "values": {"unscreened_plasma_energy_of_free_electrons_eV": 7.42, "lowest_plasmon_eV": 13.68, "interband_onset_eV": null, "reflectance_percent": {"450 nm": 30, "550 nm": 53, "633 nm": 71, "650 nm": 72}, "permittivity_at_633_nm": {"ε1": -9.5, "ε2": 7.4}, "dip_in_reflectance": {"wavelength_nm": 480, "reflectance_percent": 25}, "interband_ε2": {"0.5 eV": 11, "0.75 eV": 9.3, "1 eV": 7.4, "1.25 eV": 8.1, "1.5 eV": 18, "2 eV": 6.4, "3 eV": 9.0, "5 eV": 10}, "plasmonic_quality_−ε1/ε2_at_633_nm": 1.3, "colour_CIELAB": {"L*": 78, "a*": 10, "b*": 28, "C*": 30}, "sunlight_absorbed_by_an_opaque_piece_percent": 34, "daylight_through_a_10_nm_film_percent": 54, "absorption_of_a_small_sphere_in_water_um2_per_um3": {"400 to 700 nm": 26, "700 to 1350 nm": 4.8}, "mean_interband_ε2_from_800_to_2500_nm": 10}, "structure": {"cell": {"a": 5.962}, "sites": [["Mn", "4a", 0, 0, 0], ["Cu", "4b", 0.5, 0.5, 0.5], ["Zn", "8c", 0.25, 0.25, 0.25]], "relaxed_in": "r²SCAN", "starting_structure": "a calculated one from the Open Quantum Materials Database"}, "ground_state": {"method": "r²SCAN", "program": "dft", "energy_above_hull_meV_per_atom": 28, "magnetic_order": "ferromagnetic"}, "notes_on_the_results": {"notes": ["The mean ε₁ first rises through zero at 2.48 eV, but with an ε₂ of 4.7 that is too damped to count as a plasmon. With such a loss a zero counts only if its width is under a fifth of its energy, and this one's width is 0.52 eV. The lowest zero that is sharp, or has little loss, is the plasmon at 13.68 eV.", "Up to 8 eV, the mean ε₂ of the transitions between bands has local peaks of 18 at 1.5 eV and 15 at 3.9 eV. It is already over 1 at 0.3 eV, the lowest energy that is looked at, so no onset is given. A clear window, in which it stays under 1 just above the plasmon, is looked for only where the plasmon lies under 5 eV.", "Between 0.5 and 5 eV, a small sphere of it in water absorbs with its most prominent peak at 2.32 eV, where its cross-section for each volume is 49 μm² per μm³ and ε is −2.8 + 5.0i. The sphere's plasmon needs ε₁ near −3.5 and a small ε₂."]}, "run_times": {"this_property": ["r²SCAN single point with independent-particle optics (4 atoms, 16×16×16 k-mesh, 55 bands, k·p interpolation between the k-points, spin-polarised): 56 s on 4 vCPUs (AMD EPYC)."]}}